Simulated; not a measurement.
{"formula": "Sr2Pt3CuGe4", "space_group": "P-4m2", "property": "optical response and colour of a metal", "method": {"name": "r²SCAN", "program": "dft", "known_error": "In our tests on 21 metals, its reflectance near 633 nm missed the measured one by 4 percentage points in the median, but by 19 to 28 in copper, TiN and AuAl₂, and in an earlier test by 38 in VN."}, "notes": ["The spectrum is that of independent particles, without local fields or spin–orbit coupling. The free electrons' damping isn't calculated, but taken as 0.1 eV. The transitions between bands are smeared by 0.1 eV, and their lifetimes, which would smooth peaks and dips, are left out.", "A reflectance is a flat surface's at normal incidence, and the colour is that of its mirror reflection in daylight. They and ε are means over polarisations. The film is free-standing and has that mean ε, and the sunlight is AM1.5G. The sphere is far smaller than the wavelength, and a value for a range is a mean over photon energy.", "The lowest plasmon is taken as the first energy at which ε₁ rises through zero with an ε₂ under 2, or under 5 if that zero is sharp. The strongest peak of energy loss can lie far higher. Over 8 eV ε₁ often grazes zero, so the plasmon can be many eV wide, and another zero could have counted. Its energy hasn't been tested against measurement."], "structure": {"cell": {"a": 4.414, "c": 9.993}, "sites": [["Sr", "2g", 0, 0.5, 0.2496], ["Pt", "1a", 0, 0, 0], ["Pt", "2g", 0, 0.5, 0.6228], ["Cu", "1b", 0.5, 0.5, 0], ["Ge", "1c", 0.5, 0.5, 0.5], ["Ge", "1d", 0, 0, 0.5], ["Ge", "2g", 0, 0.5, 0.8769]], "relaxed_in": "r²SCAN", "starting_structure": "a calculated one from the Alexandria database"}, "values": {"unscreened_plasma_energy_of_free_electrons_eV": 4.72, "least_unscreened_plasma_energy_over_polarisations_eV": 3.36, "polarisation_of_plasmon_and_onset": "across c", "lowest_plasmon_eV": 13.19, "interband_onset_eV": null, "reflectance_percent": {"450 nm": 47, "550 nm": 58, "633 nm": 65, "650 nm": 65}, "permittivity_at_633_nm": {"ε1": -9.6, "ε2": 14}, "interband_ε2": {"0.5 eV": 56, "0.75 eV": 50, "1 eV": 36, "1.25 eV": 21, "1.5 eV": 18, "2 eV": 13, "3 eV": 6.9, "5 eV": 6.2}, "plasmonic_quality_−ε1/ε2_at_633_nm": 0.69, "colour_CIELAB": {"L*": 81, "a*": 2, "b*": 11, "C*": 11}, "sunlight_absorbed_by_an_opaque_piece_percent": 36, "daylight_through_a_10_nm_film_percent": 38, "width_of_hyperbolic_range_eV": 0.0, "absorption_of_a_small_sphere_in_water_um2_per_um3": {"400 to 700 nm": 29, "700 to 1350 nm": 5.6}, "mean_interband_ε2_from_800_to_2500_nm": 34}, "ground_state": {"method": "r²SCAN", "program": "dft", "energy_above_hull_meV_per_atom": 6, "magnetic_order": "none"}, "notes_on_the_results": {"notes": ["The free electrons' plasma energy is 4.72 eV (5.3 across c and 3.4 along c). The plasmon is given for light polarised across c, where the crystal conducts best. That polarisation's ε₁ first rises through zero at 3.86 eV, but with an ε₂ of 6.0 that is too damped to count as a plasmon. The lowest zero that is sharp, or has little loss, is the plasmon at 13.19 eV.", "Up to 8 eV, the mean ε₂ of the transitions between bands has a local peak of 7.7 at 5.7 eV. For light polarised across c, the ε₂ of the transitions between bands is already over 1 at 0.3 eV, the lowest energy that is looked at, so no onset is given. A clear window, in which it stays under 1 just above the plasmon, is looked for only where the plasmon lies under 5 eV.", "At 633 nm, depending on the polarisation, it reflects 64% across c and 66% along c, a contrast of 2 points.", "Between 0.5 and 5 eV, a small sphere of it in water absorbs with its most prominent peak at 2.96 eV, where its cross-section for each volume is 50 μm² per μm³ and ε is −2.7 + 3.5i for the polarisation that absorbs most. The sphere's plasmon needs ε₁ near −3.5 and a small ε₂.", "From 5.75 eV to 6.47 eV, ε₁ is negative for one polarisation and positive for another, and that is the widest of several such stretches. But to count as hyperbolic it has to be larger in size than ε₂ in both, and no such range is 0.05 eV wide. Within that stretch it comes nearest at 6.32 eV, where ε is 0.71 + 6.4i across c and −0.72 + 5.3i along c."]}, "run_times": {"this_property": ["r²SCAN single point with independent-particle optics (10 atoms, 294 k-points, 147-point k-mesh for the optics, 160 bands, k·p interpolation between the k-points): 1.9 min on 4 vCPUs (AMD EPYC)."]}}